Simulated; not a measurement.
{"formula": "ScAu4In", "space_group": "C2/m", "property": "optical response and colour of a metal", "method": {"name": "r²SCAN", "program": "dft", "known_error": "In our tests on 21 metals, its reflectance near 633 nm missed the measured one by 4 percentage points in the median, but by 19 to 28 in copper, TiN and AuAl₂, and in an earlier test by 38 in VN."}, "notes": ["The spectrum is that of independent particles, without local fields or spin–orbit coupling. The free electrons' damping isn't calculated, but taken as 0.1 eV. The transitions between bands are smeared by 0.1 eV, and their lifetimes, which would smooth peaks and dips, are left out.", "A reflectance is a flat surface's at normal incidence, and the colour is that of its mirror reflection in daylight. They and ε are means over polarisations. The film is free-standing and has that mean ε, and the sunlight is AM1.5G. The sphere is far smaller than the wavelength, and a value for a range is a mean over photon energy.", "r²SCAN puts the filled d bands of Au too high, so any transitions from them begin too low, in a true metal by some tenths of an eV.", "The lowest plasmon is taken as the first energy at which ε₁ rises through zero with an ε₂ under 2, or under 5 if that zero is sharp. The strongest peak of energy loss can lie far higher. Over 8 eV ε₁ often grazes zero, so the plasmon can be many eV wide, and another zero could have counted. Its energy hasn't been tested against measurement."], "values": {"unscreened_plasma_energy_of_free_electrons_eV": 5.06, "least_unscreened_plasma_energy_over_polarisations_eV": 4.8, "polarisation_of_plasmon_and_onset": "in the direction in which the crystal conducts best", "lowest_plasmon_eV": 10.86, "interband_onset_eV": null, "reflectance_percent": {"450 nm": 53, "550 nm": 60, "633 nm": 62, "650 nm": 62}, "permittivity_at_633_nm": {"ε1": -5.7, "ε2": 25}, "interband_ε2": {"0.5 eV": 47, "0.75 eV": 37, "1 eV": 29, "1.25 eV": 23, "1.5 eV": 32, "2 eV": 24, "3 eV": 13, "5 eV": 7.0}, "plasmonic_quality_−ε1/ε2_at_633_nm": 0.23, "colour_CIELAB": {"L*": 82, "a*": 0, "b*": 5, "C*": 5}, "sunlight_absorbed_by_an_opaque_piece_percent": 39, "daylight_through_a_10_nm_film_percent": 21, "width_of_hyperbolic_range_eV": 0.0, "absorption_of_a_small_sphere_in_water_um2_per_um3": {"400 to 700 nm": 15, "700 to 1350 nm": 4.8}, "mean_interband_ε2_from_800_to_2500_nm": 32}, "structure": {"cell": {"a": 9.283, "b": 3.714, "c": 6.963, "beta": 110.75}, "sites": [["Sc", "2a", 0, 0, 0], ["Au", "4i", 0.3351, 0, 0.6769], ["Au", "4i", 0.3354, 0, 0.1576], ["In", "2c", 0, 0, 0.5]], "relaxed_in": "r²SCAN", "starting_structure": "a calculated one from the Alexandria database"}, "ground_state": {"method": "r²SCAN", "program": "dft", "energy_above_hull_meV_per_atom": 19, "magnetic_order": "none"}, "notes_on_the_results": {"notes": ["The free electrons' plasma energy is 5.06 eV (5.4 at 8° from c, 5.0 along b and 4.8 nearly perpendicular to the bc plane). The plasmon is given for light polarised in the direction in which the crystal conducts best. That polarisation's ε₁ first rises through zero at 1.31 eV, but with an ε₂ of 24 that is too damped to count as a plasmon. The lowest zero that is sharp, or has little loss, is the plasmon at 10.86 eV.", "Up to 8 eV, the mean ε₂ of the transitions between bands has a local peak of 32 at 1.6 eV. For light polarised in the direction in which the crystal conducts best, the ε₂ of the transitions between bands is already over 1 at 0.3 eV, the lowest energy that is looked at, so no onset is given. A clear window, in which it stays under 1 just above the plasmon, is looked for only where the plasmon lies under 5 eV.", "At 633 nm, depending on the polarisation, the reflectance runs from 59 to 65%, a contrast of 6 points.", "The absorption of a small sphere of it in water has no strong, clear peak between 0.5 and 5 eV, but rises to 77 μm² per μm³ by 5 eV. The sphere's plasmon needs ε₁ near −3.5 and a small ε₂.", "From 1.50 eV to 1.91 eV, ε₁ is negative for one polarisation and positive for another, and that is the widest of several such stretches. But to count as hyperbolic it has to be larger in size than ε₂ in both, and no such range is 0.05 eV wide. Within that stretch it comes nearest at 1.68 eV, where ε is −7.7 + 38i along b and 4.9 + 26i at 45° from c."]}, "run_times": {"this_property": ["r²SCAN single point with independent-particle optics (6 atoms, 576 k-points, 39 empty bands): 54 min on 4 vCPUs (AMD EPYC)."]}}